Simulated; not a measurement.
{"formula": "Tl2AcNpSe4", "space_group": "P2/m", "property": "band gap", "method": {"name": "HSE06, without phonons or spin–orbit coupling", "program": "dft", "known_error": "We have no test on such magnets, and in our tests on four magnetic dioxides of actinides HSE06 missed the measured gap by 0.3 eV on average."}, "notes": ["Whether the gap is direct is judged in the zone of the magnetic cell, which is twice as large as the crystal's primitive cell and folds its bands.", "Spin–orbit coupling, which is left out, splits a partly filled f shell, and may change this gap markedly.", "The remaining notes are on the crystal's structure and ground state.", "A partly filled 5f shell has several states in r²SCAN, and a calculation can end in one that is up to 0.1 eV per atom above the lowest, with another gap and another ranking of the magnetic orders.", "The ground state's moments on neptunium are the spins alone, without the orbital moments that spin–orbit coupling brings. The real moments on neptunium, and their order, may be quite different, or they may vanish.", "r²SCAN puts the filled 5f levels of neptunium too high and the empty ones too low, so the real gap may be much wider than r²SCAN's.", "r²SCAN+rVV10 can choose the wrong magnetic order, or give one to a crystal that really has none."], "caution": "Some of these results are doubtful; see the notes after them.", "values": {"band_gap_eV": 2.09, "gap_type": "indirect", "least_direct_gap_eV": 2.19, "band_gap_with_spin_orbit_eV": null}, "structure": {"cell": {"a": 7.641, "b": 4.406, "c": 8.014, "beta": 108.48}, "sites": [["Tl", "1a", 0, 0, 0], ["Tl", "1e", 0.5, 0.5, 0], ["Ac", "1f", 0, 0.5, 0.5], ["Np", "1g", 0.5, 0, 0.5], ["Se", "2m", 0.2522, 0, 0.7186], ["Se", "2n", 0.2744, 0.5, 0.2877]], "relaxed_in": "r²SCAN+rVV10", "starting_structure": "a calculated one from the Alexandria database"}, "ground_state": {"method": "r²SCAN+rVV10", "program": "dft", "energy_above_hull_meV_per_atom": 25, "band_gap_eV": 1.29, "band_gap_with_spin_orbit_eV": 1.1, "magnetic_order": "antiferromagnetic"}, "notes_on_the_results": {"notes": ["HSE06's state is the lower of two that were found with the d or f orbitals filled differently, by 5 meV per atom.", "HSE06 with spin–orbit coupling isn't set up here for magnets. The change that the coupling makes in r²SCAN+rVV10 would leave a gap of 1.91 eV, but what it does to this partly filled shell there needn't hold in HSE06."]}, "run_times": {"this_property": ["HSE06 single point with band energies, 2 runs (16 atoms, 8 k-points, bands at 3 k-points, spin-polarised): 7.3 to 23 min each on 32 vCPUs (Intel Xeon).", "PBEsol+U single point, 2 runs (16 atoms, 6 k-points, spin-polarised): 54 s to 5.9 min each on 4 vCPUs (Intel Xeon).", "PBEsol+U search for the lowest filling of the orbitals (16 atoms, 6 k-points, spin-polarised, light settings): 91 s on 4 vCPUs (Intel Xeon).", "Together these used 17 vCPU-hours."]}}